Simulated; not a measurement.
{"formula": "CaMg(AsO4)F", "space_group": "C2/c", "property": "point defect", "of": {"defect": "Cl on O's site", "site": ["O", "8f", 0.179, 0.438, 0.9231]}, "method": {"name": "r²SCAN supercell at one k-point, searched from several starting structures in PBEsol, corrected for its size, and set against HSE06's band edges", "program": "VASP 6.6.1, with our DFT code for the band edges and the permittivity, and pydefect 0.10.1 for the correction", "known_error": "Twenty donors' levels were 0.15 eV from measured ones on average, but the seven deeper than 0.1 eV were 0.4 off and the worst 1.4; formation energies were 0.5 eV off for Schottky and Frenkel pairs, nearly all in halides, and a like calculation of neutral oxygen vacancies was 0.8 eV off."}, "notes": ["Charges from +1 to −1 were calculated, in a supercell of 80 atoms whose images lie 10.0 Å apart. There, at one mean-value k-point, away from Γ, VASP relaxed eleven defect structures with PBEsol, and then, with r²SCAN, the best at each charge that the defect held. A relaxation stops, often at its first step in the second functional, once it is predicted to gain under 4 meV more in the first or 8 meV in the second, and that gain is counted. One that runs out of steps may have up to 50 meV left. The size correction (after Kumagai and Oba) uses a static permittivity of 7.9 to 15.1 by axis. Of two sites it is on the one that is lowest at a charge of +1, by 0.41 eV in PBEsol. Its other charges were started only there, and on another site its levels may differ.", "The remaining notes are on the crystal's structure and ground state.", "The gap in r²SCAN is typically 20 to 30% too narrow, by our tests."], "caution": "Some of these results are doubtful; see the notes after them.", "structure": {"cell": {"a": 6.698, "b": 8.944, "c": 7.066, "beta": 113.42}, "sites": [["Ca", "4e", 0, 0.3322, 0.25], ["Mg", "4a", 0, 0, 0], ["As", "4e", 0, 0.6787, 0.25], ["O", "8f", 0.1133, 0.2151, 0.6203], ["O", "8f", 0.179, 0.438, 0.9231], ["F", "4e", 0, 0.0818, 0.25]], "relaxed_in": "r²SCAN", "starting_structure": "a measured one from the Crystallography Open Database"}, "values": {"host_band_gap_eV": 6.32, "stable_charges": [1, -1], "transition_levels": [{"charges": "+1/-1", "above_valence_band_eV": 4.07, "below_conduction_band_eV": 2.24}], "formation_energy_with_fermi_level_at_valence_band_top_eV": {"+1": -1.51, "0": 2.78, "-1": 6.64}, "formation_energy_with_fermi_level_in_mid_gap_eV": 1.65, "growth_for_these_energies": {"favours_the_defect": "most", "chemical_potentials_from_elements_at_0_K_eV": {"Cl": -1.2, "O": -1.95}, "in_equilibrium_with": ["solid CaCl₂ from the Materials Project", "solid MgF₂ from the Materials Project", "solid MgAs₂O₄ (structure by analogy)"]}, "capture_of_a_carrier": {"charge_before": -1, "captures": "hole", "zero_phonon_line_eV": 3.86, "relaxation_energy_eV": 1.5, "mean_phonon_energy_meV": 61, "huang_rhys_factor": 24.7, "classical_barrier_to_nonradiative_capture_eV": 0.93, "emission_peak_if_radiative_eV": 2.36, "emission_width_at_300_K_eV": 0.78}}, "ground_state": {"method": "r²SCAN", "program": "our DFT code", "energy_above_hull_meV_per_atom": 0, "magnetic_order": "none"}, "notes_on_the_results": {"notes": ["Aligned by the mean electrostatic potential, HSE06's valence-band top lies 0.83 eV below r²SCAN's, and its conduction-band bottom 0.39 eV above r²SCAN's, whose gap is 5.10 eV with the supercell's settings. Unless it is said below, a deep level stays put while those edges move, so its depth changes by that edge's shift.", "The level (+1/−1) takes more than one electron at once (negative U), and there the charge 0 lies 0.21 eV higher.", "At a charge of +1, it has 1 As at 2.23 Å, 1 Mg at 2.54 Å and 2 Ca at 2.81 to 3.03 Å, where O had 1 As at 1.69 Å, 1 Mg at 2.07 Å and 2 Ca at 2.45 to 3.14 Å, and lies 0.4 Å off the site. At a charge of −1, it has 1 Mg at 2.36 Å, 2 Ca at 2.68 to 2.74 Å and 1 F at 2.79 Å, where O had 1 As at 1.69 Å, 1 Mg at 2.07 Å, 1 Ca at 2.45 Å and 1 F at 2.77 Å (of which 1 As is now 3.05 Å away), and lies 0.4 Å off the site, and one As atom has moved 1.2 Å away from the defect's site.", "At a charge of −1 the defect can capture a hole from the valence-band top, which frees 3.86 eV. The atoms then move, by 3.6 amu^½ Å in mass-weighted distance, and give 1.50 eV to phonons, so the emission peaks at 2.36 eV. Of that relaxation, 0.39 eV is the correction for the cell's size, mostly for the ions' polarisation beyond it. The motion and its forces are only those within the cell. By the forces that set off that motion, the phonons' mean energy is 61 meV, and so the Huang–Rhys factor is 25. That makes the band 0.71 eV wide at half its height in the cold, and 0.78 eV at 300 K. The two states' parabolas cross 0.93 eV up, which is the classical barrier to capture without light. Any error in HSE06's gap passes into these energies. This capture is at the level (0/−1), 3.86 eV above the valence-band top and 2.46 eV below the conduction-band bottom. That isn't among the levels above, since the state at a charge of 0 misses being stable by 0.21 eV where it comes nearest. In that state, with one unpaired electron and 69% of the atoms' spin on one As and two O, it has 1 Mg at 2.37 Å, 2 Ca at 2.70 to 2.80 Å, 1 As at 2.80 Å, 1 F at 2.81 Å and 1 O at 2.87 Å, where O had 1 As at 1.69 Å, 1 Mg at 2.07 Å, 1 Ca at 2.45 Å, 1 O at 2.72 Å and 1 F at 2.77 Å, and lies 0.4 Å off the site, and one As atom has moved 1.0 Å away from the defect's site. Stiff modes rule the phonons' mean energy, so the Huang–Rhys factor is a lower bound. The hole is taken from its band's edge, though by this method it first traps itself in this crystal, by 1.13 eV, which would lower the zero-phonon line by as much. In our tests in GaN, this method's emission peaks were 0.15 to 0.9 eV too low.", "Cl₂, F₂ and O₂ are taken as no richer than at 1000 K and 1 bar, and all else is at 0 K. With the Fermi level less than 1.51 eV above the valence-band top its energy is below zero, so it would form until it had pushed the Fermi level back.", "Only the nearest neighbours are listed, so longer bonds may be left out. HSE06 often makes so wide a gap too narrow, by a few tenths of an eV or, in the widest, by over 2 eV, so levels may lie further from one edge or both than is given, and one just inside the true gap may be missed. The edges' error also passes into the formation energies of charged states, and of those with a shallow or localised carrier."]}, "run_times": {"this_property": ["Our DFT code, r²SCAN single point (16 atoms, 48 k-points): 9 s on 4 vCPUs (AMD EPYC).", "Our DFT code, HSE06 single point (16 atoms, 30 k-points): 32 s on 16 vCPUs (AMD EPYC).", "Our DFT code, r²SCAN single point with band energies (16 atoms, 120 k-points, bands at 4 k-points): 16 s on 4 vCPUs (AMD EPYC).", "Our DFT code, r²SCAN DFPT Γ-point phonons, permittivity and Born charges with their ground state (16 atoms, 48 k-points, further k-points of its own for the field's response): 23 s on 16 vCPUs (AMD EPYC).", "pydefect, finite-size charge corrections, 11 runs: 2 to 3 s each on 4 vCPUs, summing to 26 s.", "Its runs, timed or not, include those on the perfect crystal, and any on an element, but not those behind its hull of competing phases."]}}